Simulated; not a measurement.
{"formula": "Ba4Ge3S9Cl2", "space_group": "P6_3", "property": "relaxed structure and ground state", "method": {"name": "PBEsol", "program": "dft", "in_general": "The crystal is relaxed with density functional theory in a plane-wave PAW code, using PBEsol, a GGA functional, with spin. DFT starts from a learned potential's guess (PET-MAD or PET-OMat) where that lies near the starting structure, and from the starting structure too where the guess goes far. A few collinear magnetic orders are tried wherever a moment survives, and the relaxation keeps the starting symmetry unless such an order lowers it. All this is at 0 K, for perfectly ordered crystals, without zero-point energy, spin–orbit coupling, a Hubbard U or long-range dispersion forces."}, "values": {"volume_Å3_per_atom": 27.33, "density_g_per_cm3": 3.8, "formation_energy_eV_per_atom": -1.425, "band_gap_eV": 2.49, "least_direct_gap_eV": 2.54, "magnetic_order": "none"}, "structure": {"cell": {"a": 9.737, "c": 11.984}, "sites": [["Ba", "2b", "1/3", "2/3", 0], ["Ba", "6c", 0.0759, 0.3292, 0.6837], ["Ge", "6c", 0.1133, 0.4456, 0.3503], ["S", "6c", 0.0732, 0.7535, 0.9403], ["S", "6c", 0.0824, 0.4218, 0.17], ["S", "6c", 0.1133, 0.6654, 0.414], ["Cl", "2a", 0, 0, 0.2203], ["Cl", "2b", "1/3", "2/3", 0.7418]], "relaxed_in": "PBEsol", "starting_structure": "a measured one from the Crystallography Open Database", "before_relaxation": {"space_group": "P6_3", "cell": {"a": 9.82, "c": 12.054}, "sites": [["Ba", "2b", "1/3", "2/3", 0], ["Ba", "6c", 0.0785, 0.329, 0.6831], ["Ge", "6c", 0.1159, 0.4481, 0.3511], ["S", "6c", 0.0699, 0.7499, 0.9385], ["S", "6c", 0.0866, 0.4256, 0.173], ["S", "6c", 0.1166, 0.6652, 0.4149], ["Cl", "2a", 0, 0, 0.2071], ["Cl", "2b", "1/3", "2/3", 0.7396]]}}, "measured": ["Measured at an unlisted temperature: a = 9.820 Å and c = 12.054 Å (Liu et al., Dalton Transactions, 2017; COD 7041862). The relaxed volume is 2.2% smaller. In the measured cell, the relaxed fractional coordinates put every atom within 0.16 Å of its measured place."], "notes_on_the_results": {"notes": ["Relaxed Ba₄Ge₃S₉Cl₂: space group P6_3, 36 atoms in the primitive cell, 27.33 Å³ per atom, 3.80 g/cm³", "Neighbours: Ba1 has 1 Cl at 3.09 Å and 6 S (3 at 3.13 and 3 at 3.16 Å) [3 more S at 4.05 Å]. Ba2 has 2 Cl at 2.94 and 3.05 Å and 7 S at 3.18 to 3.90 Å [1 more S at 4.48 Å]. Ge has 4 S at 2.17 to 2.28 Å [GeS₄ tetrahedron, angles 102 to 114°]. S1 has 1 Ge at 2.17 Å and 3 Ba (1 at 3.13, 1 at 3.18 and 1 at 3.52 Å). S2 has 1 Ge at 2.18 Å and 4 Ba at 3.16 to 3.53 Å. S3 has 2 Ge at 2.27 and 2.28 Å (110° apart) and 2 Ba at 3.33 and 3.90 Å. Cl1 has 3 Ba at 2.94 Å. Cl2 has 4 Ba (3 at 3.05 and 1 at 3.09 Å). The shortest Ge–Ge distance is 3.72 Å and Ba–Ge 3.98 Å.", "Formation energy: −1.425 eV per atom, from bcc Ba (space group Im-3m), Ge (space group Fd-3m), orthorhombic S₈ (space group Fddd) and Cl₂ molecules.", "Magnetism: no moments survive from a start with parallel spins.", "Band gap (PBEsol): 2.49 eV, indirect, from M to Γ. The least direct gap is 2.54 eV, at Γ."]}, "run_times": {"this_calculation": ["The learned potential PET-MAD, first guess at the structure, which DFT may not use (36 atoms): 14 s on 4 vCPUs (AMD EPYC).", "PBEsol single point (36 atoms, 18 k-points, spin-polarised): 58 s on 4 vCPUs (AMD EPYC).", "PBEsol single point (36 atoms, 4×4×4 k-mesh): 21 s on 16 vCPUs (AMD EPYC).", "PBEsol relaxation (36 atoms, 18 k-points, 7 steps): 39 s on 16 vCPUs (AMD EPYC).", "PBEsol single point with band energies, 2 runs (36 atoms, 18 k-points): 29 s (bands at 24 k-points) and 33 s (bands at 36 k-points) on 16 vCPUs (AMD EPYC).", "Together these used 37 vCPU-minutes."]}}